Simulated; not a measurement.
{"formula": "Tl6SI4", "space_group": "P4/mnc", "property": "phonon spectrum", "method": {"name": "harmonic phonons by finite displacements in r²SCAN+rVV10", "program": "The DFT code for the forces and phonopy 4.13 for the interpolation, with our own scripts for the force constants and sums", "known_error": "In our tests of r²SCAN on insulators without moments, the highest optical frequency at Γ, without any longitudinal shift, was typically 1.3% from the measured one (91 crystals) and the entropy at 298 K 1.2% (62), with nine in ten within about 6 and 4%, but one soft polar mode was 30% too low."}, "notes": ["The force constants are from frozen waves at 6 distinct wavevectors, on a superlattice that is at least 18 Å across.", "The LO–TO splitting is from Born charges and ε∞ found by perturbation theory with r²SCAN.", "The optical frequencies at Γ are without the shift of the longitudinal modes.", "The sums over the modes are given whether or not the crystal survives to each temperature, and leave out anharmonicity and thermal expansion.", "An instability between the calculated wavevectors could be missed, as could a weak one to a uniform strain.", "The Debye temperature is that of a Debye spectrum with the same mean frequency, and can lie far from the usual one, which rests on the sound waves.", "The dispersion's lines are in the reciprocal axes of the conventional cell, and run from Γ up to the wave that doubles the primitive cell. A point with * is interpolated, which is least sure for the lowest branches, and can make a real mode imaginary. At ζ = 0 the longitudinal modes have their shift for that direction.", "The vibrations are calculated without spin–orbit coupling, which can shift them with such heavy atoms.", "The remaining notes are on the crystal's structure and ground state.", "Without spin–orbit coupling, the gap in r²SCAN+rVV10 of a halide of Tl or Pb is typically about 10% too narrow.", "With spin–orbit coupling a gap in r²SCAN+rVV10 is usually too narrow, so it needn't be nearer the real one than the gap without."], "caution": "The crystal's structure or ground state is in some doubt; see the notes after the results.", "structure": {"cell": {"a": 9.123, "c": 9.635}, "sites": [["Tl", "4e", 0, 0, 0.2999], ["Tl", "8h", 0.1086, 0.3106, 0], ["S", "2a", 0, 0, 0], ["I", "8g", 0.1623, 0.6623, 0.25]], "relaxed_in": "r²SCAN+rVV10", "starting_structure": "a measured one from the Crystallography Open Database"}, "values": {"has_imaginary_modes": false, "highest_frequency_cm-1": 210, "optical_frequencies_at_gamma_cm-1": [13, 13, 18, 18, 28, 28, 31, 31, 32, 32, 32, 34, 35, 35, 37, 37, 37, 40, 40, 40, 40, 41, 45, 46, 50, 50, 50, 52, 52, 57, 57, 57, 57, 57, 59, 59, 59, 60, 64, 64, 65, 65, 66, 68, 68, 73, 74, 74, 75, 75, 75, 75, 75, 77, 78, 82, 88, 160, 160, 163, 163, 175, 179], "highest_longitudinal_frequency_at_gamma_cm-1": 203, "frequencies_at_zone_boundary_cm-1": {"Z": [12, 12, 12, 12, 27, 27, 27, 27, 32, 32, 34, 34, 35, 35, 35, 35, 36, 36, 37, 37, 37, 37, 41, 41, 44, 44, 45, 45, 49, 49, 49, 49, 50, 50, 57, 57, 57, 57, 61, 61, 66, 66, 67, 67, 67, 67, 69, 69, 74, 74, 74, 74, 74, 74, 76, 76, 78, 78, 93, 93, 162, 162, 162, 162, 209, 209], "M": [13, 13, 15, 15, 26, 26, 28, 28, 32, 32, 32, 32, 34, 34, 36, 36, 36, 36, 38, 38, 40, 40, 41, 41, 41, 41, 43, 43, 48, 48, 52, 52, 53, 53, 56, 56, 58, 58, 60, 60, 62, 62, 62, 62, 65, 65, 72, 72, 74, 74, 74, 74, 75, 75, 77, 77, 78, 78, 89, 89, 164, 164, 174, 174, 177, 177], "A": [15, 15, 15, 15, 24, 24, 25, 25, 26, 26, 26, 26, 36, 36, 37, 37, 37, 37, 38, 38, 41, 41, 41, 41, 43, 43, 45, 45, 54, 54, 54, 54, 54, 54, 58, 58, 58, 58, 60, 60, 60, 60, 64, 64, 66, 66, 68, 68, 72, 72, 72, 72, 76, 76, 77, 77, 77, 77, 84, 84, 169, 169, 169, 169, 204, 204], "R": [17, 17, 23, 23, 24, 24, 26, 26, 28, 28, 32, 32, 33, 33, 34, 34, 37, 37, 38, 38, 39, 39, 42, 42, 44, 44, 44, 44, 48, 48, 50, 50, 51, 51, 59, 59, 61, 61, 62, 62, 63, 63, 64, 64, 66, 66, 68, 68, 73, 73, 74, 74, 75, 75, 75, 75, 77, 77, 88, 88, 161, 161, 168, 168, 206, 206], "X": [18, 18, 18, 18, 26, 26, 27, 27, 30, 30, 31, 31, 32, 32, 35, 35, 35, 35, 37, 37, 39, 39, 41, 41, 42, 42, 45, 45, 48, 48, 48, 48, 51, 51, 58, 58, 59, 59, 60, 60, 65, 65, 67, 67, 67, 67, 72, 72, 72, 72, 74, 74, 74, 74, 77, 77, 77, 77, 91, 91, 162, 162, 173, 173, 177, 177]}, "dispersion_cm-1": {"(ζ, 0, 0)": {"ζ = 0": [0, 0, 0, 13, 13, 18, 18, 28, 28, 31, 31, 32, 32, 32, 34, 35, 36, 37, 37, 37, 40, 40, 40, 40, 41, 45, 46, 50, 50, 50, 52, 53, 57, 57, 57, 57, 57, 59, 59, 59, 60, 64, 65, 65, 66, 68, 68, 71, 73, 74, 74, 75, 75, 75, 75, 77, 78, 82, 88, 93, 160, 163, 163, 175, 179, 181], "ζ = 1/4*": [11, 11, 17, 17, 18, 20, 22, 27, 29, 31, 32, 32, 32, 33, 36, 36, 36, 37, 37, 37, 38, 39, 40, 40, 41, 42, 46, 48, 49, 49, 50, 53, 53, 54, 57, 59, 59, 59, 59, 60, 62, 65, 65, 66, 67, 67, 69, 71, 74, 74, 74, 74, 75, 75, 75, 76, 78, 81, 88, 93, 161, 162, 166, 176, 179, 179], "ζ = 1/2": [18, 18, 18, 18, 26, 26, 27, 27, 30, 30, 31, 31, 32, 32, 35, 35, 35, 35, 37, 37, 39, 39, 41, 41, 42, 42, 45, 45, 48, 48, 48, 48, 51, 51, 58, 58, 59, 59, 60, 60, 65, 65, 67, 67, 67, 67, 72, 72, 72, 72, 74, 74, 74, 74, 77, 77, 77, 77, 91, 91, 162, 162, 173, 173, 177, 177]}, "(ζ, ζ, 0)": {"ζ = 0": [0, 0, 0, 13, 13, 18, 18, 28, 28, 31, 31, 32, 32, 32, 34, 35, 36, 37, 37, 37, 40, 40, 40, 40, 41, 45, 46, 50, 50, 50, 52, 53, 57, 57, 57, 57, 57, 59, 59, 59, 60, 64, 65, 65, 66, 68, 68, 71, 73, 74, 74, 75, 75, 75, 75, 77, 78, 82, 88, 93, 160, 163, 163, 175, 179, 181], "ζ = 1/4*": [13, 14, 14, 22, 23, 23, 24, 28, 29, 30, 31, 32, 34, 34, 34, 35, 36, 37, 38, 38, 38, 39, 40, 40, 42, 42, 46, 46, 47, 48, 50, 51, 54, 56, 57, 57, 59, 60, 60, 61, 61, 63, 64, 65, 66, 67, 71, 72, 72, 74, 74, 75, 75, 76, 76, 76, 78, 80, 88, 91, 162, 164, 168, 176, 177, 178], "ζ = 1/2": [13, 13, 15, 15, 26, 26, 28, 28, 32, 32, 32, 32, 34, 34, 36, 36, 36, 36, 38, 38, 40, 40, 41, 41, 41, 41, 43, 43, 48, 48, 52, 52, 53, 53, 56, 56, 58, 58, 60, 60, 62, 62, 62, 62, 65, 65, 72, 72, 74, 74, 74, 74, 75, 75, 77, 77, 78, 78, 89, 89, 164, 164, 174, 174, 177, 177]}, "(0, 0, ζ)": {"ζ = 0": [0, 0, 0, 13, 13, 18, 18, 28, 28, 31, 31, 32, 32, 32, 34, 35, 35, 37, 37, 37, 40, 40, 40, 40, 41, 45, 46, 50, 50, 50, 52, 52, 57, 57, 57, 57, 57, 59, 59, 60, 64, 64, 65, 65, 66, 66, 68, 68, 73, 74, 74, 75, 75, 75, 75, 77, 78, 82, 88, 91, 160, 160, 163, 163, 179, 203], "ζ = 1/4*": [9, 9, 13, 13, 18, 21, 21, 29, 30, 30, 32, 33, 33, 35, 35, 35, 35, 37, 37, 39, 39, 40, 40, 41, 42, 43, 45, 48, 49, 49, 51, 51, 52, 56, 57, 57, 57, 57, 61, 61, 65, 65, 66, 66, 66, 67, 68, 70, 72, 73, 74, 74, 75, 75, 76, 76, 78, 81, 90, 92, 161, 161, 162, 162, 192, 208], "ζ = 1/2": [12, 12, 12, 12, 27, 27, 27, 27, 32, 32, 34, 34, 35, 35, 35, 35, 36, 36, 37, 37, 37, 37, 41, 41, 44, 44, 45, 45, 49, 49, 49, 49, 50, 50, 57, 57, 57, 57, 61, 61, 66, 66, 67, 67, 67, 67, 69, 69, 74, 74, 74, 74, 74, 74, 76, 76, 78, 78, 93, 93, 162, 162, 162, 162, 209, 209]}}, "density_of_states": {"bin_width_cm-1": 20, "percent_of_modes": [5, 28, 24, 30, 3, 0, 0, 0, 7, 1, 1]}, "mean_frequency_cm-1": 62, "mean_frequency_by_element_cm-1": {"Tl": 44, "S": 168, "I": 62}, "debye_temperature_of_the_mean_frequency_K": 118, "widest_gap_cm-1": 67, "branch_groups": [{"branches": 60, "range_cm-1": [0, 93], "kinetic_energy_percent": {"Tl": 60, "I": 40}}, {"branches": 6, "range_cm-1": [160, 210], "kinetic_energy_percent": {"S": 95}}], "zero_point_energy_meV_per_atom": 11.5, "vibrational_free_energy_meV_per_atom": {"50 K": 7, "100 K": -6, "200 K": -50, "298 K": -106, "600 K": -323, "1000 K": -670}, "vibrational_entropy_J_per_K_mol_atoms": {"50 K": 18.5, "100 K": 33.3, "200 K": 49.8, "298 K": 59.6, "600 K": 76.9, "1000 K": 89.7}, "isochoric_heat_capacity_J_per_K_mol_atoms": {"50 K": 19.2, "100 K": 23.0, "200 K": 24.4, "298 K": 24.7, "600 K": 24.9, "1000 K": 24.9}, "isochoric_specific_heat_at_298_K_J_per_g_K": 0.154, "mean_on_site_force_constant_N_per_m": {"Tl": 28, "S": 55, "I": 32}, "rms_displacement_along_one_axis_at_298_K_Å": {"Tl": 0.179, "S": 0.142, "I": 0.18}, "rms_displacement_along_one_axis_at_0_K_Å": {"Tl": 0.047, "S": 0.06, "I": 0.052}, "rms_displacement_by_axis_at_298_K_Å": {"Tl": {"c": 0.169, "perpendicular to c": 0.183}, "S": {"c": 0.138, "perpendicular to c": 0.144}, "I": {"c": 0.192, "perpendicular to c": 0.175}}}, "measured": ["Measured: standard entropy 672 J/(mol K) (298 K, EMF).", "Measured: standard entropy 672 J/(mol K), or 61.1 J/(K·mol of atoms) (298 K, EMF)."], "ground_state": {"method": "r²SCAN+rVV10", "program": "dft", "energy_above_hull_meV_per_atom": 0, "magnetic_order": "none"}, "notes_on_the_results": {"notes": ["The zone's boundary is listed only where a wave doubles the cell. The softest mode there has 61% of its kinetic energy on Tl and 38% on I, and moves the atoms mostly perpendicular to c. Tl moves furthest.", "The remaining notes are on the crystal's structure and ground state.", "The ground state's band edges weren't searched for again with spin–orbit coupling, so its gap with that may be too wide."]}, "run_times": {"this_property": ["r²SCAN+rVV10 single point (22 atoms, 32 k-points): 42 s on 4 vCPUs (AMD EPYC).", "r²SCAN+rVV10 single point, 47 runs: from 14 s (22 atoms, 32 k-points) to 88 s (44 atoms, 16 k-points) on 16 vCPUs, summing to 36 min.", "r²SCAN DFPT permittivity and Born charges with their ground state (22 atoms, 3×3×3 k-mesh, 4×4×4 k-mesh for the density and further k-points of its own for the field's response): 6.7 min on 16 vCPUs (Intel Xeon).", "phonopy, phonon spectrum and thermal properties from given force constants (22 atoms): 4 s on 4 vCPUs (AMD EPYC).", "phonopy, phonon density of states from given force constants (22 atoms): 3 s on 4 vCPUs (AMD EPYC).", "phonopy, phonon dispersion from given force constants (22 atoms): 2 s on 4 vCPUs (AMD EPYC).", "Together these used 11 vCPU-hours."]}}